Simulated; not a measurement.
{"formula": "K3UBr6", "space_group": "P2_1/c", "property": "magnetic ordering temperature, exchange couplings and magnons", "method": {"name": "r²SCAN+U (U = 1 eV on uranium) fit to collinear orders' energies, with a classical Monte Carlo", "program": "The DFT code and UppASD 6.0.2", "known_error": "Our tests had too few crystals with such spins to give its error."}, "notes": ["These values belong to the calculated collinear order, which may well not be the real one, and another order would have others.", "The couplings are from the energies of collinear orders, with the relaxed crystal held. 13 runs were made, in cells of up to 40 atoms. The k-meshes have 6 to 12 points.", "The remaining notes are on the crystal's structure and ground state.", "The ground state's moments on uranium are the spins alone, without the orbital moments that spin–orbit coupling brings. The real moments on uranium, and their order, may be quite different, or they may vanish.", "In our tests on UO₂, CeO₂ and CeF₃, the gap in r²SCAN+U was about 1 to 3 eV too narrow (against the measured gaps in Chen and Kaltsoyannis, J. Phys. Chem. C 126, 11426, 2022; Lukens et al., Chemical Science, 2023; and Itoh et al., Journal of Luminescence, 2009).", "With spin–orbit coupling a gap in r²SCAN+U is usually too narrow, so it needn't be nearer the real one than the gap without.", "r²SCAN+U can choose the wrong magnetic order, or give one to a crystal that really has none."], "caution": "Some of these results are doubtful; see the notes after them.", "values": {"curie_temperature_K": null}, "structure": {"cell": {"a": 7.808, "b": 8.488, "c": 13.52, "beta": 122.99}, "sites": [["K", "2a", 0, 0, 0], ["K", "4e", 0.2063, 0.0858, 0.7409], ["U", "2d", 0.5, 0, 0.5], ["Br", "4e", 0.1356, 0.1772, 0.44], ["Br", "4e", 0.2538, 0.7109, 0.4198], ["Br", "4e", 0.4053, 0.062, 0.2623]], "relaxed_in": "r²SCAN+U (U = 1 eV on uranium)", "starting_structure": "a calculated one from the Alexandria database"}, "ground_state": {"method": "r²SCAN+U", "program": "dft", "energy_above_hull_meV_per_atom": 21, "magnetic_order": "ferromagnetic", "kind_of_order_is_decided_in_this_method": false}, "notes_on_the_results": {"notes": ["Because of the f moments of U, none of the figures below is given as a value.", "They are fitted to E = −Σ J e·e over pairs of unit vectors, so a positive J favours parallel spins. There are 4 couplings, out to 8.5 Å, which take in those of longer bonds. The fit misses the energies by 0.00 meV per spin, where those energies span 0.02 meV per spin. The spins are U 3.0 μB, by the orders' net moments. Spin–orbit coupling is left out, and the functional describes the f moments of U badly, so what follows may be far from the truth.", "No coupling reaches 0.01 meV, so its spins are as good as free, and there are no values.", "The remaining notes are on the crystal's structure and ground state.", "The magnetic order is undecided, since the lowest states are too close to rank with confidence. The spins lie 7.8 Å or more apart and hardly couple, so they would be paramagnetic at all but the lowest temperatures."]}, "run_times": {"this_property": ["r²SCAN+U single point, 12 runs (spin-polarised): from 18 s (40 atoms, 9 k-points) to 1.8 min (40 atoms, 6 k-points) on 16 vCPUs, summing to 10 min.", "r²SCAN+U single point (20 atoms, 12 k-points, spin-polarised): 76 s on 4 vCPUs (Intel Xeon).", "Together these used 2.9 vCPU-hours."]}}